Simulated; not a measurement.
{"formula": "HgZnSe2", "space_group": "P-4m2", "property": "effective masses", "method": {"name": "r²SCAN+rVV10 without spin–orbit coupling or phonons, as the bare bands' conductivity masses, averaged over each edge's carriers at 300 K", "program": "The DFT code and BoltzTraP2 26.3.1"}, "notes": ["A carrier's mass is the harmonic mean over directions.", "The distance to the next band is the least at one k-point, among the states within 0.1 eV of the edge.", "Spin–orbit coupling on its heavy atoms can change the masses markedly.", "Spin–orbit coupling splits a degenerate valence top, and can make the holes' density-of-states mass lighter."], "caution": "Some of these results are doubtful; see the notes after them.", "structure": {"cell": {"a": 4.135, "c": 5.965}, "sites": [["Hg", "1a", 0, 0, 0], ["Zn", "1c", 0.5, 0.5, 0.5], ["Se", "2g", 0, 0.5, 0.2772]], "relaxed_in": "r²SCAN+rVV10", "starting_structure": "a calculated one from the Open Quantum Materials Database"}, "values": {"electron_mass_mₑ": 0.053, "electron_masses_by_direction_mₑ": {"in the ab plane": 0.047, "along c": 0.076}, "electron_density_of_states_mass_mₑ": 0.048, "effective_density_of_conduction_states_at_300_K_per_cm3": 2.7e+17, "conduction_bottom_at": "Γ", "distance_to_the_next_conduction_band_eV": 3.0, "hole_mass_mₑ": 0.54, "hole_masses_by_direction_mₑ": {"in the ab plane": 0.5, "along c": 0.63}, "hole_density_of_states_mass_mₑ": 1.1, "effective_density_of_valence_states_at_300_K_per_cm3": 2.8e+19, "valence_top_at": "Γ", "distance_to_the_next_valence_band_eV": 0.0}, "ground_state": {"method": "r²SCAN+rVV10", "program": "dft", "energy_above_hull_meV_per_atom": 27, "magnetic_order": "none"}, "notes_on_the_results": {"notes": ["Two bands meet at the valence top, to within 5 meV.", "The gap of these bands, 0.36 eV, is well under HSE06's with spin–orbit coupling, 0.78, so a light band's mass is probably too light.", "The remaining notes are on the crystal's structure and ground state.", "Another structure of this formula, one from Alexandria in space group I-42d, lies 11 meV per atom below the crystal.", "In r²SCAN+rVV10, a gap as narrow as this crystal's is often half the real one, or less."], "on_the_method": {"known_error": "These bands' gap is far from HSE06's, which our tests don't cover, and a light band's mass can then be off by a factor of two or more."}}, "run_times": {"this_property": ["r²SCAN+rVV10 single point with band energies, 6 runs (4 atoms, 216 k-points): from 11 s (bands at 146 k-points) to 21 s (bands at 320 k-points) on 4 vCPUs (AMD EPYC), summing to 87 s.", "BoltzTraP2, band interpolation and Boltzmann transport (4 atoms, 4 bands, 645 irreducible k-points): 25 s on 4 vCPUs (Intel Xeon).", "Together these used 7.5 vCPU-minutes."]}}